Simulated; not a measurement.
{"formula": "HfCoNiGa", "space_group": "F-43m", "property": "relaxed structure and formation energy", "method": {"name": "r²SCAN", "program": "dft", "known_error": "On magnetic metals in our tests, it missed measured formation enthalpies by 0.08 eV per atom and volumes by 2% on average. Its competing phases and elements may have used any of our builds. Put on one zero, their energies agreed within 0.13 meV per atom in nine of ten, but about one magnetic run in fifty ended in another state."}, "notes": ["A learned potential took the relaxation's first steps, and DFT finished it. No distortion of lower symmetry was looked for, except any that an order of spins or orbitals brings, so the crystal may be unstable against one.", "The values with spin–orbit coupling rest on a further run, with no atom moved and the spins started along c. All the others leave it out.", "The hull is built from a list of measured and predicted phases of these elements, in the same method. Most of those were relaxed by a learned potential and then loosely by DFT, which in a few left the potential's cell as it was.", "In our tests the cohesive energies of 22 transition metals missed by 0.4 eV per atom on average, and a compound carries its elements' errors in proportion.", "The states at the Fermi level are averaged over about 0.1 eV.", "Our list of phases has no other structure of this formula, so none was compared.", "r²SCAN puts the magnetic metals Cr, Fe and Co too low in energy beside many of their compounds, so one that has been made can seem unstable, most of all where that element is among its competing phases. In our tests, the formation energies of CoSb, Co₂P, Zr₂Co, HfCo₂, FeGe, FeSi and Cr₃Si lay about 0.1 to 0.2 eV per atom above measured ones, but those of Pt's alloys with Cr or Fe (CrPt₃, FePt, FePt₃ and Fe₃Pt) lay about as far below.", "r²SCAN can give a metal moments that are too large, or that the real one lacks, and can choose the wrong order."], "values": {"formation_energy_eV_per_atom": -0.51, "energy_above_hull_meV_per_atom": 23, "cohesive_energy_eV_per_atom": 5.16, "band_gap_eV": 0.0, "states_at_fermi_level_per_eV_per_atom": 0.2, "unenhanced_sommerfeld_coefficient_mJ_per_K2_per_mol_of_atoms": 0.47, "density_g_per_cm3": 11.01, "volume_Å3_per_atom": 13.79, "magnetic_order": "ferromagnetic", "kind_of_order_is_decided_in_this_method": true, "net_moment_μB_per_formula_unit": 1.98, "formation_energy_with_spin_orbit_eV_per_atom": -0.512, "band_gap_with_spin_orbit_eV": 0.0, "states_at_fermi_level_with_spin_orbit_per_eV_per_atom": 0.21, "dimensions_of_bonding": 3, "is_polar": false, "nearest_neighbours_Å": {"Co–Ga": 2.62, "Hf–Co": 2.62, "Hf–Ni": 2.62}, "neighbours": {"Hf": "4 Co at 2.62 Å, 4 Ni at 2.62 Å and 6 Ga at 3.02 Å", "Co": "4 Hf at 2.62 Å, 4 Ga at 2.62 Å and 6 Ni at 3.02 Å", "Ni": "4 Hf at 2.62 Å, 4 Ga at 2.62 Å and 6 Co at 3.02 Å", "Ga": "4 Co at 2.62 Å, 4 Ni at 2.62 Å and 6 Hf at 3.02 Å"}, "lowest_mixture_of_other_formulas": [{"formula": "Co2HfGa", "space_group": "Fm-3m", "share_of_atoms": 0.5, "formation_energy_eV_per_atom": -0.457, "structure_is_from": "the Materials Project"}, {"formula": "Ni2HfGa", "space_group": "P6_3/mmc", "share_of_atoms": 0.5, "formation_energy_eV_per_atom": -0.61, "structure_is_from": "Alexandria"}], "energy_above_that_mixture_meV_per_atom": 23}, "structure": {"cell": {"a": 6.043}, "sites": [["Hf", "4a", 0, 0, 0], ["Co", "4c", 0.25, 0.25, 0.25], ["Ni", "4d", 0.75, 0.75, 0.75], ["Ga", "4b", 0.5, 0.5, 0.5]], "relaxed_in": "r²SCAN", "before_relaxation": {"source": "a calculated one from the Open Quantum Materials Database", "space_group": "F-43m", "cell": {"a": 6.044}, "sites": [["Hf", "4a", 0, 0, 0], ["Co", "4c", 0.25, 0.25, 0.25], ["Ni", "4d", 0.75, 0.75, 0.75], ["Ga", "4b", 0.5, 0.5, 0.5]]}}, "notes_on_the_results": {"notes": ["The formation energy is relative to hcp Hf, ferromagnetic fcc Co (lower in r²SCAN than its usual form), ferromagnetic fcc Ni and α-Ga.", "The Ni₂HfGa in the mixture lies 56 meV per atom below a measured form, which is in space group Fm-3m (COD 1523077).", "Its electrons could fill whole bands, but these overlap the next by at least 1.35 eV."]}, "run_times": {"relaxation_and_ground_state": ["The learned potential PET-OMat, first guess at the structure, which DFT may not use (4 atoms): 7 s on 4 vCPUs (Intel Xeon).", "r²SCAN single point, 9 runs: from 7 s (4 atoms, 6×6×6 k-mesh, spin-polarised) to 29 s (8 atoms, 512 k-points, spin-polarised, light settings) on 4 vCPUs (AMD EPYC), summing to 2.5 min.", "r²SCAN single point, 2 runs (spin-polarised): 18 s (16 atoms, 256 k-points, light settings) and 46 s (8 atoms, 2,048 k-points) on 16 vCPUs (AMD EPYC).", "r²SCAN relaxation (4 atoms, 9×9×9 k-mesh, spin-polarised, 5 steps): 13 s on 4 vCPUs (AMD EPYC).", "r²SCAN relaxation, 2 runs (spin-polarised): 11 s (4 atoms, 16×16×16 k-mesh, 2 steps) and 44 s (8 atoms, 2,048 k-points, 4 steps) on 16 vCPUs (AMD EPYC).", "r²SCAN single point with band energies, 3 runs (4 atoms, 16×16×16 k-mesh, spin-polarised): from 27 s (bands at 11 k-points) to 34 s (bands at 132 k-points) on 4 vCPUs (AMD EPYC), summing to 90 s.", "r²SCAN single point with density of states (4 atoms, 14×14×14 k-mesh, spin-polarised): 29 s on 4 vCPUs (AMD EPYC).", "r²SCAN+SOC single point with density of states (4 atoms, 14×14×14 k-mesh): 43 s on 16 vCPUs (AMD EPYC).", "Together these used 62 vCPU-minutes."]}}